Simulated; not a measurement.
{"material": "amorphous Hf₀.₈Si₀.₂O₂ on GaN", "family": "amorphous insulators on GaN and silicon carbide", "design": {"channel": "GaN", "host": "Hf", "guest": "Si", "share": 0.2, "nitrogen": 0}, "what": "one periodic stack of amorphous Hf₀.₈Si₀.₂O₂ and GaN(0001), with two interfaces", "formula": "Ga120Hf28H18N120O79Si7", "method": "Quenched from the melt with the learned potential PET-MAD, and partly relaxed in r²SCAN with the channel's inner planes held. The barriers use this stack's line-up, HSE06 edges for the channel, and dielectric-dependent PBE0 edges for the vibrating glass. The channel is two mirrored halves, whose backs are capped with hydrogen and face each other across a gap.", "check_against_measurements": {"summary": "Barriers for holes were compared with 18 photoemission values from three groups, mostly of simple oxides on GaN. A change of insulator within one group's values was 0.63 eV off, against 1.03 eV for predicting no change, but among the metal oxides alone it was hardly better than predicting no change. Barriers for electrons failed the same check (1.6 eV off, no better than no change), and oxynitrides, the interface's own dipole and the other properties are unchecked.", "properties": {"barrier for holes": {"bar": "missed, with an error in a change of 0.63 eV, where 0.5 was allowed and predicting no change gives 1.03", "least_change_taken_as_resolved": "0.65 eV"}}, "failed": {"barrier for electrons": "an error in a change of 1.63 eV, against a bar of 0.50 and 1.60 for predicting no change"}}, "caveats": ["The hybrid's gaps of these glasses can miss those of real films by about 2 eV either way. Silica's is 9.9 eV against a measured 8.9 (Afanas'ev and Stesmans, 2000), and MgO's barriers on GaN are 2.3 eV for holes and 0.1 for electrons, against a measured 1.2 and 2.8 (Supardan and colleagues, 2019)."], "caution": "Some of these results are doubtful; see the notes after them.", "against_photoemission": "This very pair wasn't compared. In the check's HfO₂ on GaN, the barrier for holes is 0.31 eV above the median of 2 series of measurements (whose values span 1.3 eV). This design may miss by another amount.", "quench_ps": 13.8, "barriers_ev": {"electrons": 1.849, "holes": 1.595}, "r2scan_gap_at_one_k_point_ev": 2.337, "largest_force_left_ev_angstrom": 0.053, "structure_from_learned_potential": {"lattice_angstrom": [[9.567, 5.524, 0.0], [-9.567, 5.524, 0.0], [0.0, 0.0, 44.398]], "sites_fractional": [["Ga", 0.9997, 0.4992, 0.6319], ["Ga", 0.1623, 0.8332, 0.6301], ["Ga", 0.9974, 0.0008, 0.6312], ["Ga", 0.1736, 0.336, 0.6324], ["Ga", 0.3288, 0.6655, 0.6293], ["Ga", 0.3373, 0.1634, 0.6331], ["Ga", 0.5028, 0.4994, 0.6301], ["Ga", 0.6585, 0.8285, 0.633], ["Ga", 0.4971, 0.9952, 0.6288], ["Ga", 0.6695, 0.3309, 0.6352], ["Ga", 0.8337, 0.6665, 0.6317], ["Ga", 0.8287, 0.1615, 0.6328], ["N", 0.1612, 0.666, 0.6165], ["N", 0.3306, 0.9972, 0.616], ["N", 0.1705, 0.1679, 0.619], ["N", 0.3353, 0.5012, 0.6166], ["N", 0.4964, 0.8299, 0.6156], ["N", 0.5034, 0.3298, 0.6183], ["N", 0.6688, 0.6676, 0.6178], ["N", 0.8274, 0.9953, 0.6179], ["N", 0.6639, 0.1654, 0.6177], ["N", 0.8323, 0.498, 0.6182], ["N", 0.997, 0.8332, 0.6167], ["N", 0.0014, 0.3306, 0.6193], ["Ga", 0.1656, 0.6667, 0.5729], ["Ga", 0.3329, 0.9999, 0.5728], ["Ga", 0.1678, 0.167, 0.5741], ["Ga", 0.3336, 0.4999, 0.573], ["Ga", 0.5001, 0.833, 0.5726], ["Ga", 0.501, 0.332, 0.5741], ["Ga", 0.6674, 0.6675, 0.5736], ["Ga", 0.8319, 0.9991, 0.5739], ["Ga", 0.6666, 0.1675, 0.5737], ["Ga", 0.8326, 0.4993, 0.574], ["Ga", 0.9994, 0.8331, 0.5731], ["Ga", 0.0002, 0.3327, 0.5742], ["N", 0.0, 0.5, 0.559], ["N", 0.1667, 0.8333, 0.559], ["N", 0.0, 0.0, 0.559], ["N", 0.1667, 0.3333, 0.559], ["N", 0.3333, 0.6667, 0.559], ["N", 0.3333, 0.1667, 0.559], ["N", 0.5, 0.5, 0.559], ["N", 0.6667, 0.8333, 0.559], ["N", 0.5, 0.0, 0.559], ["N", 0.6667, 0.3333, 0.559], ["N", 0.8333, 0.6667, 0.559], ["N", 0.8333, 0.1667, 0.559], ["Ga", 0.0, 0.5, 0.515], ["Ga", 0.1667, 0.8333, 0.515], ["Ga", 0.0, 0.0, 0.515], ["Ga", 0.1667, 0.3333, 0.515], ["Ga", 0.3333, 0.6667, 0.515], ["Ga", 0.3333, 0.1667, 0.515], ["Ga", 0.5, 0.5, 0.515], ["Ga", 0.6667, 0.8333, 0.515], ["Ga", 0.5, 0.0, 0.515], ["Ga", 0.6667, 0.3333, 0.515], ["Ga", 0.8333, 0.6667, 0.515], ["Ga", 0.8333, 0.1667, 0.515], ["N", 0.1667, 0.6667, 0.5005], ["N", 0.3333, 1.0, 0.5005], ["N", 0.1667, 0.1667, 0.5005], ["N", 0.3333, 0.5, 0.5005], ["N", 0.5, 0.8333, 0.5005], ["N", 0.5, 0.3333, 0.5005], ["N", 0.6667, 0.6667, 0.5005], ["N", 0.8333, 1.0, 0.5005], ["N", 0.6667, 0.1667, 0.5005], ["N", 0.8333, 0.5, 0.5005], ["N", 0.0, 0.8333, 0.5005], ["N", 1.0, 0.3333, 0.5005], ["Ga", 0.1667, 0.6667, 0.4565], ["Ga", 0.3333, 1.0, 0.4565], ["Ga", 0.1667, 0.1667, 0.4565], ["Ga", 0.3333, 0.5, 0.4565], ["Ga", 0.5, 0.8333, 0.4565], ["Ga", 0.5, 0.3333, 0.4565], ["Ga", 0.6667, 0.6667, 0.4565], ["Ga", 0.8333, 1.0, 0.4565], ["Ga", 0.6667, 0.1667, 0.4565], ["Ga", 0.8333, 0.5, 0.4565], ["Ga", 0.0, 0.8333, 0.4565], ["Ga", 1.0, 0.3333, 0.4565], ["N", 0.0, 0.5, 0.442], ["N", 0.1667, 0.8333, 0.442], ["N", 0.0, 0.0, 0.442], ["N", 0.1667, 0.3333, 0.442], ["N", 0.3333, 0.6667, 0.442], ["N", 0.3333, 0.1667, 0.442], ["N", 0.5, 0.5, 0.442], ["N", 0.6667, 0.8333, 0.442], ["N", 0.5, 0.0, 0.442], ["N", 0.6667, 0.3333, 0.442], ["N", 0.8333, 0.6667, 0.442], ["N", 0.8333, 0.1667, 0.442], ["Ga", 0.0, 0.5, 0.398], ["Ga", 0.1667, 0.8333, 0.398], ["Ga", 0.0, 0.0, 0.398], ["Ga", 0.1667, 0.3333, 0.398], ["Ga", 0.3333, 0.6667, 0.398], ["Ga", 0.3333, 0.1667, 0.398], ["Ga", 0.5, 0.5, 0.398], ["Ga", 0.6667, 0.8333, 0.398], ["Ga", 0.5, 0.0, 0.398], ["Ga", 0.6667, 0.3333, 0.398], ["Ga", 0.8333, 0.6667, 0.398], ["Ga", 0.8333, 0.1667, 0.398], ["N", 0.1667, 0.6667, 0.3835], ["N", 0.3333, 1.0, 0.3835], ["N", 0.1667, 0.1667, 0.3835], ["N", 0.3333, 0.5, 0.3835], ["N", 0.5, 0.8333, 0.3835], ["N", 0.5, 0.3333, 0.3835], ["N", 0.6667, 0.6667, 0.3835], ["N", 0.8333, 1.0, 0.3835], ["N", 0.6667, 0.1667, 0.3835], ["N", 0.8333, 0.5, 0.3835], ["N", 0.0, 0.8333, 0.3835], ["N", 1.0, 0.3333, 0.3835], ["H", 0.3333, 1.0, 0.3606], ["H", 0.1667, 0.1667, 0.3606], ["H", 0.3333, 0.5, 0.3606], ["H", 0.5, 0.8333, 0.3606], ["H", 0.6667, 0.6667, 0.3606], ["H", 0.6667, 0.1667, 0.3606], ["H", 0.8333, 0.5, 0.3606], ["H", 0.0, 0.8333, 0.3606], ["H", 1.0, 0.3333, 0.3606], ["Ga", 0.0001, 0.501, 0.9989], ["Ga", 0.1541, 0.8234, 0.9973], ["Ga", 0.0012, 0.0033, 0.9983], ["Ga", 0.1655, 0.3343, 0.0001], ["Ga", 0.3329, 0.6677, 0.0034], ["Ga", 0.3291, 0.1694, 0.0008], ["Ga", 0.4965, 0.5006, 0.0015], ["Ga", 0.6638, 0.8366, 0.0014], ["Ga", 0.4961, 0.9995, 0.9991], ["Ga", 0.6664, 0.3386, 0.0021], ["Ga", 0.8291, 0.6722, 0.9971], ["Ga", 0.8298, 0.1689, 0.9995], ["N", 0.1626, 0.6654, 0.0149], ["N", 0.3254, 0.9957, 0.0115], ["N", 0.1638, 0.1685, 0.0153], ["N", 0.3302, 0.4979, 0.0158], ["N", 0.499, 0.8371, 0.0157], ["N", 0.4986, 0.3339, 0.0156], ["N", 0.6633, 0.6697, 0.0148], ["N", 0.8332, 0.0038, 0.0133], ["N", 0.6637, 0.1685, 0.0143], ["N", 0.8356, 0.5075, 0.0133], ["N", 0.9958, 0.8351, 0.0134], ["N", 0.9964, 0.3323, 0.0139], ["Ga", 0.1654, 0.6667, 0.0585], ["Ga", 0.3317, 0.9986, 0.0572], ["Ga", 0.166, 0.1669, 0.0586], ["Ga", 0.3329, 0.499, 0.0591], ["Ga", 0.5004, 0.8342, 0.059], ["Ga", 0.4997, 0.3334, 0.059], ["Ga", 0.6669, 0.6671, 0.0584], ["Ga", 0.8343, 0.001, 0.0579], ["Ga", 0.6664, 0.1665, 0.0584], ["Ga", 0.8346, 0.5022, 0.0578], ["Ga", 0.9994, 0.8336, 0.0574], ["Ga", 0.9997, 0.3332, 0.0581], ["N", 0.0, 0.5, 0.0729], ["N", 0.1667, 0.8333, 0.0729], ["N", 0.0, 0.0, 0.0729], ["N", 0.1667, 0.3333, 0.0729], ["N", 0.3333, 0.6667, 0.0729], ["N", 0.3333, 0.1667, 0.0729], ["N", 0.5, 0.5, 0.0729], ["N", 0.6667, 0.8333, 0.0729], ["N", 0.5, 0.0, 0.0729], ["N", 0.6667, 0.3333, 0.0729], ["N", 0.8333, 0.6667, 0.0729], ["N", 0.8333, 0.1667, 0.0729], ["Ga", 0.0, 0.5, 0.117], ["Ga", 0.1667, 0.8333, 0.117], ["Ga", 0.0, 0.0, 0.117], ["Ga", 0.1667, 0.3333, 0.117], ["Ga", 0.3333, 0.6667, 0.117], ["Ga", 0.3333, 0.1667, 0.117], ["Ga", 0.5, 0.5, 0.117], ["Ga", 0.6667, 0.8333, 0.117], ["Ga", 0.5, 0.0, 0.117], ["Ga", 0.6667, 0.3333, 0.117], ["Ga", 0.8333, 0.6667, 0.117], ["Ga", 0.8333, 0.1667, 0.117], ["N", 0.1667, 0.6667, 0.1314], ["N", 0.3333, 1.0, 0.1314], ["N", 0.1667, 0.1667, 0.1314], ["N", 0.3333, 0.5, 0.1314], ["N", 0.5, 0.8333, 0.1314], ["N", 0.5, 0.3333, 0.1314], ["N", 0.6667, 0.6667, 0.1314], ["N", 0.8333, 1.0, 0.1314], ["N", 0.6667, 0.1667, 0.1314], ["N", 0.8333, 0.5, 0.1314], ["N", 0.0, 0.8333, 0.1314], ["N", 1.0, 0.3333, 0.1314], ["Ga", 0.1667, 0.6667, 0.1755], ["Ga", 0.3333, 1.0, 0.1755], ["Ga", 0.1667, 0.1667, 0.1755], ["Ga", 0.3333, 0.5, 0.1755], ["Ga", 0.5, 0.8333, 0.1755], ["Ga", 0.5, 0.3333, 0.1755], ["Ga", 0.6667, 0.6667, 0.1755], ["Ga", 0.8333, 1.0, 0.1755], ["Ga", 0.6667, 0.1667, 0.1755], ["Ga", 0.8333, 0.5, 0.1755], ["Ga", 0.0, 0.8333, 0.1755], ["Ga", 1.0, 0.3333, 0.1755], ["N", 0.0, 0.5, 0.1899], ["N", 0.1667, 0.8333, 0.1899], ["N", 0.0, 0.0, 0.1899], ["N", 0.1667, 0.3333, 0.1899], ["N", 0.3333, 0.6667, 0.1899], ["N", 0.3333, 0.1667, 0.1899], ["N", 0.5, 0.5, 0.1899], ["N", 0.6667, 0.8333, 0.1899], ["N", 0.5, 0.0, 0.1899], ["N", 0.6667, 0.3333, 0.1899], ["N", 0.8333, 0.6667, 0.1899], ["N", 0.8333, 0.1667, 0.1899], ["Ga", 0.0, 0.5, 0.234], ["Ga", 0.1667, 0.8333, 0.234], ["Ga", 0.0, 0.0, 0.234], ["Ga", 0.1667, 0.3333, 0.234], ["Ga", 0.3333, 0.6667, 0.234], ["Ga", 0.3333, 0.1667, 0.234], ["Ga", 0.5, 0.5, 0.234], ["Ga", 0.6667, 0.8333, 0.234], ["Ga", 0.5, 0.0, 0.234], ["Ga", 0.6667, 0.3333, 0.234], ["Ga", 0.8333, 0.6667, 0.234], ["Ga", 0.8333, 0.1667, 0.234], ["N", 0.1667, 0.6667, 0.2484], ["N", 0.3333, 1.0, 0.2484], ["N", 0.1667, 0.1667, 0.2484], ["N", 0.3333, 0.5, 0.2484], ["N", 0.5, 0.8333, 0.2484], ["N", 0.5, 0.3333, 0.2484], ["N", 0.6667, 0.6667, 0.2484], ["N", 0.8333, 1.0, 0.2484], ["N", 0.6667, 0.1667, 0.2484], ["N", 0.8333, 0.5, 0.2484], ["N", 0.0, 0.8333, 0.2484], ["N", 1.0, 0.3333, 0.2484], ["H", 0.3333, 1.0, 0.2714], ["H", 0.1667, 0.1667, 0.2714], ["H", 0.3333, 0.5, 0.2714], ["H", 0.5, 0.8333, 0.2714], ["H", 0.6667, 0.6667, 0.2714], ["H", 0.6667, 0.1667, 0.2714], ["H", 0.8333, 0.5, 0.2714], ["H", 0.0, 0.8333, 0.2714], ["H", 1.0, 0.3333, 0.2714], ["O", 0.0798, 0.1861, 0.8378], ["O", 0.9083, 0.7216, 0.7819], ["O", 0.4206, 0.9591, 0.8919], ["O", 0.2213, 0.3789, 0.6746], ["O", 0.8999, 0.5725, 0.9127], ["O", 0.7918, 0.1581, 0.9549], ["Si", 0.7421, 0.9405, 0.7377], ["Hf", 0.1563, 0.1857, 0.9317], ["O", 0.3005, 0.0024, 0.7775], ["Hf", 0.9814, 0.8551, 0.699], ["O", 0.4504, 0.3467, 0.8543], ["O", 0.506, 0.5031, 0.9601], ["Hf", 0.1835, 0.089, 0.7692], ["O", 0.8451, 0.1092, 0.7362], ["O", 0.8521, 0.163, 0.8566], ["O", 0.8109, 0.8439, 0.7249], ["O", 0.8372, 0.9428, 0.8233], ["Hf", 0.4128, 0.4926, 0.8744], ["O", 0.3267, 0.2004, 0.906], ["Hf", 0.5052, 0.3389, 0.9353], ["O", 0.1671, 0.8694, 0.6725], ["O", 0.5378, 0.9591, 0.8024], ["O", 0.3484, 0.775, 0.8428], ["Hf", 0.0591, 0.3132, 0.8674], ["O", 0.001, 0.1332, 0.8991], ["Hf", 0.5334, 0.348, 0.7457], ["O", 0.0841, 0.7465, 0.9595], ["O", 0.6639, 0.8626, 0.9584], ["O", 0.9887, 0.9917, 0.672], ["O", 0.5297, 0.5403, 0.7572], ["Hf", 0.8792, 0.7612, 0.8237], ["O", 0.3326, 0.6582, 0.9632], ["O", 0.0355, 0.475, 0.8429], ["O", 0.0324, 0.0371, 0.9582], ["O", 0.9922, 0.4575, 0.9575], ["O", 0.7481, 0.3322, 0.8471], ["O", 0.8187, 0.2236, 0.7935], ["O", 0.116, 0.9617, 0.734], ["O", 0.1397, 0.3638, 0.7328], ["O", 0.0072, 0.6948, 0.7233], ["Si", 0.096, 0.8692, 0.8693], ["Hf", 0.2167, 0.5883, 0.8184], ["O", 0.2881, 0.6586, 0.6703], ["O", 0.4184, 0.6492, 0.9075], ["O", 0.602, 0.3584, 0.7872], ["Si", 0.058, 0.7033, 0.9247], ["O", 0.6029, 0.2625, 0.9061], ["Hf", 0.6127, 0.3847, 0.8298], ["O", 0.8929, 0.3664, 0.7267], ["O", 0.5207, 0.997, 0.9581], ["O", 0.2456, 0.9792, 0.8539], ["O", 0.3356, 0.9243, 0.7181], ["O", 0.681, 0.679, 0.8062], ["Hf", 0.3526, 0.9348, 0.816], ["Hf", 0.9068, 0.5113, 0.8671], ["O", 0.6723, 0.3556, 0.9599], ["Hf", 0.1552, 0.5045, 0.7011], ["Hf", 0.7004, 0.1367, 0.8287], ["O", 0.5794, 0.212, 0.7286], ["Hf", 0.431, 0.1335, 0.8801], ["O", 0.3963, 0.6345, 0.7928], ["O", 0.7147, 0.344, 0.6767], ["O", 0.7298, 0.7979, 0.8972], ["O", 0.8583, 0.6717, 0.6741], ["O", 0.5585, 0.5012, 0.9062], ["O", 0.4508, 0.9531, 0.6703], ["Hf", 0.3214, 0.469, 0.76], ["O", 0.3206, 0.2915, 0.7738], ["Si", 0.9958, 0.0672, 0.8139], ["O", 0.7727, 0.5698, 0.8455], ["Si", 0.3739, 0.431, 0.6927], ["O", 0.5865, 0.789, 0.6716], ["O", 0.3604, 0.1339, 0.6737], ["O", 0.0073, 0.5047, 0.6743], ["O", 0.2207, 0.384, 0.901], ["O", 0.5176, 0.6714, 0.8521], ["O", 0.1686, 0.3443, 0.9578], ["Hf", 0.8237, 0.3499, 0.9327], ["O", 0.1382, 0.4402, 0.7854], ["O", 0.9321, 0.3659, 0.8955], ["O", 0.6369, 0.9344, 0.8511], ["O", 0.7943, 0.143, 0.6726], ["O", 0.2094, 0.7486, 0.7922], ["Hf", 0.5741, 0.7881, 0.813], ["O", 0.2519, 0.4619, 0.8466], ["Hf", 0.2242, 0.5335, 0.9326], ["Si", 0.6565, 0.0, 0.9442], ["O", 0.6668, 0.9876, 0.9082], ["O", 0.3815, 0.5649, 0.7128], ["O", 0.2373, 0.6642, 0.7309], ["O", 0.5021, 0.4794, 0.6706], ["O", 0.7207, 0.5199, 0.7322], ["Hf", 0.4831, 0.8266, 0.8818], ["O", 0.7947, 0.6916, 0.9575], ["O", 0.0323, 0.722, 0.85], ["O", 0.6125, 0.9462, 0.7213], ["O", 0.5064, 0.1384, 0.8359], ["O", 0.0173, 0.1354, 0.7798], ["Hf", 0.1832, 0.8025, 0.7484], ["O", 0.3342, 0.2097, 0.9605], ["O", 0.0981, 0.845, 0.905], ["O", 0.1576, 0.6464, 0.9106], ["O", 0.9706, 0.9036, 0.8628], ["Hf", 0.7246, 0.1803, 0.709], ["Hf", 0.9679, 0.286, 0.763], ["Hf", 0.646, 0.682, 0.9336], ["O", 0.0719, 0.9753, 0.8061], ["Hf", 0.7313, 0.6823, 0.7605], ["O", 0.6838, 0.85, 0.7685], ["Si", 0.3275, 0.9822, 0.6848], ["Hf", 0.8332, 0.9806, 0.8767], ["O", 0.3704, 0.3289, 0.7187], ["Hf", 0.4479, 0.7871, 0.6976], ["Hf", 0.8515, 0.5135, 0.7009]]}, "structure_after_r2scan": {"lattice_angstrom": [[9.567, 5.524, 0.0], [-9.567, 5.524, 0.0], [0.0, 0.0, 44.398]], "sites_fractional": [["Ga", 0.0015, 0.499, 0.632], ["Ga", 0.1643, 0.8335, 0.6302], ["Ga", 0.9986, 0.0005, 0.6316], ["Ga", 0.1757, 0.3367, 0.6327], ["Ga", 0.3303, 0.666, 0.6298], ["Ga", 0.3387, 0.1631, 0.6333], ["Ga", 0.5043, 0.4997, 0.63], ["Ga", 0.6597, 0.8284, 0.6333], ["Ga", 0.4991, 0.9955, 0.6289], ["Ga", 0.6711, 0.3312, 0.6352], ["Ga", 0.8357, 0.6663, 0.632], ["Ga", 0.8303, 0.1618, 0.633], ["N", 0.1629, 0.6663, 0.6167], ["N", 0.3324, 0.9975, 0.6161], ["N", 0.1719, 0.1681, 0.6192], ["N", 0.3367, 0.5018, 0.6167], ["N", 0.4975, 0.8299, 0.6158], ["N", 0.5043, 0.3296, 0.6184], ["N", 0.6707, 0.6679, 0.6178], ["N", 0.8289, 0.9954, 0.618], ["N", 0.6656, 0.1656, 0.6178], ["N", 0.8342, 0.4981, 0.6182], ["N", 0.9989, 0.8334, 0.6169], ["N", 0.0034, 0.3306, 0.6194], ["Ga", 0.1658, 0.6667, 0.573], ["Ga", 0.3331, 0.0, 0.5729], ["Ga", 0.168, 0.1671, 0.5742], ["Ga", 0.3337, 0.5002, 0.5731], ["Ga", 0.5002, 0.8329, 0.5727], ["Ga", 0.5011, 0.3319, 0.5742], ["Ga", 0.6678, 0.6678, 0.5737], ["Ga", 0.832, 0.999, 0.5741], ["Ga", 0.6668, 0.1676, 0.5738], ["Ga", 0.8329, 0.4994, 0.5741], ["Ga", 0.9995, 0.8331, 0.5733], ["Ga", 0.0005, 0.3327, 0.5743], ["N", 0.0, 0.5, 0.559], ["N", 0.1667, 0.8333, 0.559], ["N", 0.0, 0.0, 0.559], ["N", 0.1667, 0.3333, 0.559], ["N", 0.3333, 0.6667, 0.559], ["N", 0.3333, 0.1667, 0.559], ["N", 0.5, 0.5, 0.559], ["N", 0.6667, 0.8333, 0.559], ["N", 0.5, 0.0, 0.559], ["N", 0.6667, 0.3333, 0.559], ["N", 0.8333, 0.6667, 0.559], ["N", 0.8333, 0.1667, 0.559], ["Ga", 0.0, 0.5, 0.515], ["Ga", 0.1667, 0.8333, 0.515], ["Ga", 0.0, 0.0, 0.515], ["Ga", 0.1667, 0.3333, 0.515], ["Ga", 0.3333, 0.6667, 0.515], ["Ga", 0.3333, 0.1667, 0.515], ["Ga", 0.5, 0.5, 0.515], ["Ga", 0.6667, 0.8333, 0.515], ["Ga", 0.5, 0.0, 0.515], ["Ga", 0.6667, 0.3333, 0.515], ["Ga", 0.8333, 0.6667, 0.515], ["Ga", 0.8333, 0.1667, 0.515], ["N", 0.1667, 0.6667, 0.5005], ["N", 0.3333, 1.0, 0.5005], ["N", 0.1667, 0.1667, 0.5005], ["N", 0.3333, 0.5, 0.5005], ["N", 0.5, 0.8333, 0.5005], ["N", 0.5, 0.3333, 0.5005], ["N", 0.6667, 0.6667, 0.5005], ["N", 0.8333, 1.0, 0.5005], ["N", 0.6667, 0.1667, 0.5005], ["N", 0.8333, 0.5, 0.5005], ["N", 0.0, 0.8333, 0.5005], ["N", 1.0, 0.3333, 0.5005], ["Ga", 0.1667, 0.6667, 0.4565], ["Ga", 0.3333, 1.0, 0.4565], ["Ga", 0.1667, 0.1667, 0.4565], ["Ga", 0.3333, 0.5, 0.4565], ["Ga", 0.5, 0.8333, 0.4565], ["Ga", 0.5, 0.3333, 0.4565], ["Ga", 0.6667, 0.6667, 0.4565], ["Ga", 0.8333, 1.0, 0.4565], ["Ga", 0.6667, 0.1667, 0.4565], ["Ga", 0.8333, 0.5, 0.4565], ["Ga", 0.0, 0.8333, 0.4565], ["Ga", 1.0, 0.3333, 0.4565], ["N", 0.0, 0.5, 0.442], ["N", 0.1667, 0.8333, 0.442], ["N", 0.0, 0.0, 0.442], ["N", 0.1667, 0.3333, 0.442], ["N", 0.3333, 0.6667, 0.442], ["N", 0.3333, 0.1667, 0.442], ["N", 0.5, 0.5, 0.442], ["N", 0.6667, 0.8333, 0.442], ["N", 0.5, 0.0, 0.442], ["N", 0.6667, 0.3333, 0.442], ["N", 0.8333, 0.6667, 0.442], ["N", 0.8333, 0.1667, 0.442], ["Ga", 0.0, 0.5, 0.398], ["Ga", 0.1667, 0.8333, 0.398], ["Ga", 0.0, 0.0, 0.398], ["Ga", 0.1667, 0.3333, 0.398], ["Ga", 0.3333, 0.6667, 0.398], ["Ga", 0.3333, 0.1667, 0.398], ["Ga", 0.5, 0.5, 0.398], ["Ga", 0.6667, 0.8333, 0.398], ["Ga", 0.5, 0.0, 0.398], ["Ga", 0.6667, 0.3333, 0.398], ["Ga", 0.8333, 0.6667, 0.398], ["Ga", 0.8333, 0.1667, 0.398], ["N", 0.1667, 0.6667, 0.3835], ["N", 0.3333, 1.0, 0.3835], ["N", 0.1667, 0.1667, 0.3835], ["N", 0.3333, 0.5, 0.3835], ["N", 0.5, 0.8333, 0.3835], ["N", 0.5, 0.3333, 0.3835], ["N", 0.6667, 0.6667, 0.3835], ["N", 0.8333, 1.0, 0.3835], ["N", 0.6667, 0.1667, 0.3835], ["N", 0.8333, 0.5, 0.3835], ["N", 0.0, 0.8333, 0.3835], ["N", 1.0, 0.3333, 0.3835], ["H", 0.3333, 1.0, 0.3606], ["H", 0.1667, 0.1667, 0.3606], ["H", 0.3333, 0.5, 0.3606], ["H", 0.5, 0.8333, 0.3606], ["H", 0.6667, 0.6667, 0.3606], ["H", 0.6667, 0.1667, 0.3606], ["H", 0.8333, 0.5, 0.3606], ["H", 0.0, 0.8333, 0.3606], ["H", 1.0, 0.3333, 0.3606], ["Ga", 0.0016, 0.501, 0.9992], ["Ga", 0.1566, 0.8233, 0.9974], ["Ga", 0.0039, 0.0038, 0.9984], ["Ga", 0.1674, 0.3348, 0.0002], ["Ga", 0.3351, 0.6681, 0.0034], ["Ga", 0.3319, 0.1701, 0.001], ["Ga", 0.4984, 0.5007, 0.0011], ["Ga", 0.6658, 0.8364, 0.0015], ["Ga", 0.499, 0.9999, 0.9991], ["Ga", 0.6691, 0.3386, 0.0021], ["Ga", 0.8315, 0.6721, 0.9973], ["Ga", 0.8325, 0.169, 0.9999], ["N", 0.1649, 0.6654, 0.015], ["N", 0.328, 0.996, 0.0115], ["N", 0.1665, 0.1694, 0.0153], ["N", 0.3325, 0.4982, 0.0157], ["N", 0.5014, 0.8376, 0.0157], ["N", 0.5015, 0.3349, 0.0155], ["N", 0.6652, 0.6698, 0.0147], ["N", 0.8355, 0.0037, 0.0134], ["N", 0.6661, 0.1687, 0.0144], ["N", 0.8374, 0.5076, 0.0135], ["N", 0.9984, 0.8353, 0.0133], ["N", 0.9987, 0.3324, 0.0142], ["Ga", 0.1657, 0.6666, 0.0585], ["Ga", 0.332, 0.9986, 0.0572], ["Ga", 0.1662, 0.1671, 0.0585], ["Ga", 0.3331, 0.499, 0.059], ["Ga", 0.5006, 0.8343, 0.0591], ["Ga", 0.5001, 0.3336, 0.0589], ["Ga", 0.6669, 0.667, 0.0584], ["Ga", 0.8345, 0.0009, 0.058], ["Ga", 0.6666, 0.1666, 0.0584], ["Ga", 0.8348, 0.5023, 0.0579], ["Ga", 0.9996, 0.8336, 0.0574], ["Ga", 0.0, 0.3332, 0.0582], ["N", 0.0, 0.5, 0.0729], ["N", 0.1667, 0.8333, 0.0729], ["N", 0.0, 0.0, 0.0729], ["N", 0.1667, 0.3333, 0.0729], ["N", 0.3333, 0.6667, 0.0729], ["N", 0.3333, 0.1667, 0.0729], ["N", 0.5, 0.5, 0.0729], ["N", 0.6667, 0.8333, 0.0729], ["N", 0.5, 0.0, 0.0729], ["N", 0.6667, 0.3333, 0.0729], ["N", 0.8333, 0.6667, 0.0729], ["N", 0.8333, 0.1667, 0.0729], ["Ga", 0.0, 0.5, 0.117], ["Ga", 0.1667, 0.8333, 0.117], ["Ga", 0.0, 0.0, 0.117], ["Ga", 0.1667, 0.3333, 0.117], ["Ga", 0.3333, 0.6667, 0.117], ["Ga", 0.3333, 0.1667, 0.117], ["Ga", 0.5, 0.5, 0.117], ["Ga", 0.6667, 0.8333, 0.117], ["Ga", 0.5, 0.0, 0.117], ["Ga", 0.6667, 0.3333, 0.117], ["Ga", 0.8333, 0.6667, 0.117], ["Ga", 0.8333, 0.1667, 0.117], ["N", 0.1667, 0.6667, 0.1314], ["N", 0.3333, 1.0, 0.1314], ["N", 0.1667, 0.1667, 0.1314], ["N", 0.3333, 0.5, 0.1314], ["N", 0.5, 0.8333, 0.1314], ["N", 0.5, 0.3333, 0.1314], ["N", 0.6667, 0.6667, 0.1314], ["N", 0.8333, 1.0, 0.1314], ["N", 0.6667, 0.1667, 0.1314], ["N", 0.8333, 0.5, 0.1314], ["N", 0.0, 0.8333, 0.1314], ["N", 1.0, 0.3333, 0.1314], ["Ga", 0.1667, 0.6667, 0.1755], ["Ga", 0.3333, 1.0, 0.1755], ["Ga", 0.1667, 0.1667, 0.1755], ["Ga", 0.3333, 0.5, 0.1755], ["Ga", 0.5, 0.8333, 0.1755], ["Ga", 0.5, 0.3333, 0.1755], ["Ga", 0.6667, 0.6667, 0.1755], ["Ga", 0.8333, 1.0, 0.1755], ["Ga", 0.6667, 0.1667, 0.1755], ["Ga", 0.8333, 0.5, 0.1755], ["Ga", 0.0, 0.8333, 0.1755], ["Ga", 1.0, 0.3333, 0.1755], ["N", 0.0, 0.5, 0.1899], ["N", 0.1667, 0.8333, 0.1899], ["N", 0.0, 0.0, 0.1899], ["N", 0.1667, 0.3333, 0.1899], ["N", 0.3333, 0.6667, 0.1899], ["N", 0.3333, 0.1667, 0.1899], ["N", 0.5, 0.5, 0.1899], ["N", 0.6667, 0.8333, 0.1899], ["N", 0.5, 0.0, 0.1899], ["N", 0.6667, 0.3333, 0.1899], ["N", 0.8333, 0.6667, 0.1899], ["N", 0.8333, 0.1667, 0.1899], ["Ga", 0.0, 0.5, 0.234], ["Ga", 0.1667, 0.8333, 0.234], ["Ga", 0.0, 0.0, 0.234], ["Ga", 0.1667, 0.3333, 0.234], ["Ga", 0.3333, 0.6667, 0.234], ["Ga", 0.3333, 0.1667, 0.234], ["Ga", 0.5, 0.5, 0.234], ["Ga", 0.6667, 0.8333, 0.234], ["Ga", 0.5, 0.0, 0.234], ["Ga", 0.6667, 0.3333, 0.234], ["Ga", 0.8333, 0.6667, 0.234], ["Ga", 0.8333, 0.1667, 0.234], ["N", 0.1667, 0.6667, 0.2484], ["N", 0.3333, 1.0, 0.2484], ["N", 0.1667, 0.1667, 0.2484], ["N", 0.3333, 0.5, 0.2484], ["N", 0.5, 0.8333, 0.2484], ["N", 0.5, 0.3333, 0.2484], ["N", 0.6667, 0.6667, 0.2484], ["N", 0.8333, 1.0, 0.2484], ["N", 0.6667, 0.1667, 0.2484], ["N", 0.8333, 0.5, 0.2484], ["N", 0.0, 0.8333, 0.2484], ["N", 1.0, 0.3333, 0.2484], ["H", 0.3333, 1.0, 0.2714], ["H", 0.1667, 0.1667, 0.2714], ["H", 0.3333, 0.5, 0.2714], ["H", 0.5, 0.8333, 0.2714], ["H", 0.6667, 0.6667, 0.2714], ["H", 0.6667, 0.1667, 0.2714], ["H", 0.8333, 0.5, 0.2714], ["H", 0.0, 0.8333, 0.2714], ["H", 1.0, 0.3333, 0.2714], ["O", 0.092, 0.1822, 0.8388], ["O", 0.9211, 0.7201, 0.7815], ["O", 0.4341, 0.9573, 0.8906], ["O", 0.2271, 0.3808, 0.6748], ["O", 0.9098, 0.5731, 0.9123], ["O", 0.7984, 0.157, 0.9557], ["Si", 0.7498, 0.9377, 0.7383], ["Hf", 0.166, 0.1859, 0.9321], ["O", 0.3092, 0.9992, 0.7777], ["Hf", 0.9875, 0.8529, 0.6991], ["O", 0.4627, 0.3463, 0.8543], ["O", 0.5088, 0.502, 0.9596], ["Hf", 0.1937, 0.0864, 0.7694], ["O", 0.8543, 0.1062, 0.7368], ["O", 0.8652, 0.1625, 0.8564], ["O", 0.8167, 0.8407, 0.7251], ["O", 0.8508, 0.941, 0.8236], ["Hf", 0.4245, 0.4906, 0.8742], ["O", 0.3367, 0.196, 0.9062], ["Hf", 0.5132, 0.3376, 0.9351], ["O", 0.1712, 0.8678, 0.6726], ["O", 0.549, 0.9584, 0.8026], ["O", 0.3645, 0.7733, 0.8423], ["Hf", 0.0712, 0.3124, 0.8677], ["O", 0.0121, 0.1327, 0.8994], ["Hf", 0.5424, 0.3478, 0.746], ["O", 0.091, 0.7461, 0.9596], ["O", 0.6678, 0.8613, 0.9585], ["O", 0.9923, 0.9883, 0.6722], ["O", 0.5393, 0.541, 0.7572], ["Hf", 0.8913, 0.7585, 0.8235], ["O", 0.3394, 0.6595, 0.9634], ["O", 0.0477, 0.4733, 0.8433], ["O", 0.0402, 0.0383, 0.9584], ["O", 0.9908, 0.4551, 0.9583], ["O", 0.7614, 0.3303, 0.8469], ["O", 0.8297, 0.2229, 0.7935], ["O", 0.1218, 0.9583, 0.7343], ["O", 0.1489, 0.3637, 0.7329], ["O", 0.0138, 0.6909, 0.7228], ["Si", 0.1075, 0.8663, 0.8694], ["Hf", 0.2278, 0.5865, 0.8186], ["O", 0.2921, 0.6592, 0.6707], ["O", 0.4311, 0.6477, 0.908], ["O", 0.616, 0.3619, 0.7871], ["Si", 0.0669, 0.701, 0.9249], ["O", 0.6135, 0.263, 0.9056], ["Hf", 0.6244, 0.3817, 0.8299], ["O", 0.9024, 0.3651, 0.7266], ["O", 0.5273, 0.9984, 0.9582], ["O", 0.2563, 0.9768, 0.8537], ["O", 0.3393, 0.9215, 0.7181], ["O", 0.6935, 0.6785, 0.8063], ["Hf", 0.3639, 0.9323, 0.8162], ["Hf", 0.9179, 0.5086, 0.8672], ["O", 0.6768, 0.3527, 0.9601], ["Hf", 0.159, 0.5037, 0.7018], ["Hf", 0.712, 0.1357, 0.8287], ["O", 0.5878, 0.2115, 0.7286], ["Hf", 0.4414, 0.1313, 0.88], ["O", 0.4069, 0.6315, 0.7929], ["O", 0.7183, 0.3452, 0.6763], ["O", 0.7294, 0.8002, 0.8968], ["O", 0.8644, 0.67, 0.6741], ["O", 0.5706, 0.5009, 0.9061], ["O", 0.4554, 0.9548, 0.6703], ["Hf", 0.3312, 0.4668, 0.7601], ["O", 0.3329, 0.2891, 0.7735], ["Si", 0.0087, 0.0656, 0.8143], ["O", 0.785, 0.5668, 0.8451], ["Si", 0.3804, 0.4342, 0.6928], ["O", 0.5891, 0.7915, 0.6718], ["O", 0.3604, 0.1323, 0.674], ["O", 0.0117, 0.5013, 0.6742], ["O", 0.2347, 0.3818, 0.9012], ["O", 0.5294, 0.6694, 0.8521], ["O", 0.1739, 0.3446, 0.9578], ["Hf", 0.8292, 0.3473, 0.9325], ["O", 0.1486, 0.4368, 0.7859], ["O", 0.9424, 0.3638, 0.8959], ["O", 0.651, 0.935, 0.8509], ["O", 0.7974, 0.1415, 0.6728], ["O", 0.2191, 0.7461, 0.7926], ["Hf", 0.5828, 0.7854, 0.8133], ["O", 0.2635, 0.4596, 0.8467], ["Hf", 0.239, 0.5337, 0.9324], ["Si", 0.6633, 0.0006, 0.9446], ["O", 0.6768, 0.9925, 0.9086], ["O", 0.3879, 0.5671, 0.7129], ["O", 0.2434, 0.664, 0.7315], ["O", 0.5075, 0.4832, 0.6705], ["O", 0.7294, 0.5177, 0.7328], ["Hf", 0.5025, 0.8278, 0.8822], ["O", 0.7981, 0.6891, 0.9575], ["O", 0.045, 0.7197, 0.8501], ["O", 0.6194, 0.9438, 0.7222], ["O", 0.5181, 0.1393, 0.8357], ["O", 0.0304, 0.136, 0.7804], ["Hf", 0.1868, 0.799, 0.7492], ["O", 0.3413, 0.2114, 0.9607], ["O", 0.1127, 0.8439, 0.905], ["O", 0.1657, 0.6419, 0.9114], ["O", 0.9804, 0.8987, 0.8635], ["Hf", 0.732, 0.1768, 0.7099], ["Hf", 0.9786, 0.2848, 0.7632], ["Hf", 0.6511, 0.6806, 0.9332], ["O", 0.0838, 0.973, 0.8064], ["Hf", 0.741, 0.6806, 0.7609], ["O", 0.6951, 0.8499, 0.7694], ["Si", 0.3311, 0.9814, 0.6851], ["Hf", 0.8477, 0.9816, 0.8763], ["O", 0.3802, 0.3337, 0.7188], ["Hf", 0.4509, 0.7883, 0.6982], ["Hf", 0.8561, 0.5106, 0.701]]}, "definitions": "The barrier for holes is the channel's valence edge less the insulator's, and that for electrons is the insulator's conduction edge less the channel's. By our own rule, the glass's valence edge passes over one filled level for every 20 anions, which in oxides usually puts it 0.2 to 0.7 eV under the highest, and with nitrogen can put it further. Its conduction edge passes over up to as many empty levels that are spread over fewer than ten atoms.", "notes_on_the_results": {"known_limit": "Against 12 measured cases on GaN and SiC, ten of this method's conduction edges were within about 0.8 eV, as often high as low. MgO's was about 3 eV too low, and that of an oxide of Al and Ti 1.5 eV too high. So a change in the barrier for electrons between insulators was no better than predicting none. "}, "run_times": ["r²SCAN and HSE06 on the channel's crystal (4 atoms): 11 s on 16 vCPUs (Intel Xeon).", "melt, quench and vibrations of the glass with PET-MAD, 6 runs (105 atoms): 2,193 to 2,435 s each on 4 vCPUs (AMD EPYC).", "r²SCAN relaxation of the glass in the DFT code, 6 runs (105 atoms): 224 to 977 s each on 16 vCPUs (AMD EPYC, Intel Xeon).", "levels of the glass in the DFT code, once with HSE06 and twice with dielectric-dependent PBE0, 6 runs (105 atoms): 405 to 776 s each on 16 vCPUs (AMD EPYC, Intel Xeon).", "melt and quench of the insulator on the channel with PET-MAD, 10 runs (282 atoms): 872 to 2,160 s each on 16 vCPUs (AMD EPYC, Intel Xeon).", "r²SCAN relaxation of the stack in the DFT code, 10 runs (372 atoms): 376 to 1,390 s each on 16 vCPUs (AMD EPYC, Intel Xeon)."]}